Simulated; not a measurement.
{"formula": "RbPtIrO6", "space_group": "P312", "property": "refractive index and optical absorption", "method": {"name": "r²SCAN by independent particles, moved to HSE06's gap, without excitons, local fields, phonons or spin–orbit coupling", "program": "dft", "known_error": "In our test on PbTe, whose gap spin–orbit coupling nearly closes, this method falsely made it a solar cell of 28% efficiency."}, "notes": ["The onsets share the error of HSE06's gap. We have no test on such crystals, and in our tests on nine compounds of Pd, Pt or Ir without moments, none an oxide, fluoride or chloride, HSE06 missed the measured gap by 0.3 eV on average, either way.", "Coordinates of k are in the reciprocal axes of the conventional cell.", "The remaining notes are on the crystal's structure and ground state.", "With spin–orbit coupling a gap in r²SCAN is usually too narrow, so it needn't be nearer the real one than the gap without."], "caution": "Some of these results are doubtful; see the notes after them.", "structure": {"cell": {"a": 5.273, "c": 6.154}, "sites": [["Rb", "1a", 0, 0, 0], ["Pt", "1d", "1/3", "2/3", 0.5], ["Ir", "1f", "2/3", "1/3", 0.5], ["O", "6l", 0.3994, 0.0073, 0.6748]], "relaxed_in": "r²SCAN", "starting_structure": "a calculated one from the Alexandria database"}, "values": {"refractive_index_at_long_wavelengths": 3.02, "electronic_permittivity": 9.46, "refractive_index_at_589_nm": 3.81, "refractive_index_at_589_nm_by_polarisation": {"across c": 4.52, "along c": 2.38}, "birefringence_at_long_wavelengths": 1.27, "birefringence_at_589_nm": 2.134, "abbe_number": null, "onset_of_direct_absorption_at_1_per_μm_eV": 1.38, "onset_above_band_gap_eV": 0.48, "onset_of_direct_absorption_at_10_per_μm_eV": 1.47, "direct_absorption_at_589_nm_per_μm": 64, "efficiency_of_an_ideal_solar_cell_0.5_μm_thick_by_direct_absorption_percent": 20.7}, "ground_state": {"method": "r²SCAN", "program": "dft", "energy_above_hull_meV_per_atom": 43, "magnetic_order": "none"}, "notes_on_the_results": {"notes": ["Spin–orbit coupling takes much of HSE06's gap, so this spectrum, which lacks it, may be far from the real one.", "Every transition is moved up by 0.95 eV, which makes the least direct gap 1.16 eV, as in HSE06. The band gap in HSE06 is 0.91 eV, and without phonons nothing is absorbed between the two.", "The transition across r²SCAN's least direct gap, at a point near k = (0, 0, 0.44), is forbidden or nearly so: its Kane energy 2|p|²/m is under 0.01 eV. The first transition at that point whose mean Kane energy is 1 eV or more lies 0.59 eV higher.", "Some polarisation reaches 1 per μm at 1.28 eV, and at 1.46 eV all of them do, a spread of 0.18 eV. By axis, it is first reached at 1.28 eV across c and 1.46 eV along c.", "Up to 8 eV, the mean ε₂, smoothed by 0.1 eV, has peaks of 23 at 2.1 eV, 5.4 at 3.9 eV, 4.8 at 5.8 eV and 5.2 at 7.3 eV.", "Light of 589 nm lies above the direct gap, so the index there is the real part of a complex one, which we haven't tested and which can change fast with the wavelength. The mean index doesn't rise from 656 nm to 486, where it is 4.03 and 1.12, so it has no Abbe number.", "The mean indices, the absorption, its onsets and the efficiency are from n and k averaged over the three principal polarisations, whose permittivities are the eigenvalues of the complex tensor. The electronic permittivity is the mean of those eigenvalues in the static limit, and so needn't be the mean index squared. At 589 nm the three polarisations have indices of 2.38, 4.52 and 4.52, and coefficients 4πk/λ of 4.0, 94 and 94 per μm. Where the polarisations differ much, a real film or powder can be far from their mean, depending on its grains' size and orientation.", "Sunlight (AM1.5G) offers 52.1 mA/cm² above the band gap of 0.91 eV, of which a film 500 nm thick on a mirror, with no reflection at its front, absorbs 36.7 by direct transitions. With only the radiative loss of a perfect absorber with that gap, a film's efficiency would be 20.7%. That is as uncertain as the absorption near the edge.", "The shift exceeds the gap that it corrects, so the strength of the absorption near the edge is uncertain. If p, d or f levels of Pt and Ir form a band edge, spin–orbit coupling mixes them, which can brighten a weak or forbidden transition, though not one that parity forbids, and can shrink the spread between polarisations.", "Spin–orbit coupling, which is left out, narrows the least direct gap by 0.64 eV, and may move the onsets by as much. A solar cell's efficiency could be far from this one.", "The remaining notes are on the crystal's structure and ground state.", "In r²SCAN, a gap as narrow as this crystal's is often half the real one, or less.", "Spin–orbit coupling takes the ground state's density of states at the Fermi level from 0.00 to 0.07 per eV per atom."]}, "run_times": {"this_property": ["HSE06 single point with band energies (9 atoms, 5×5×5 k-mesh, bands at 8 k-points): 48 s on 16 vCPUs (Intel Xeon).", "HSE06 single point (9 atoms, 5×5×5 k-mesh): 21 s on 16 vCPUs (Intel Xeon).", "r²SCAN single point with independent-particle optics (9 atoms, 294 k-points, 81 bands, k·p interpolation between the k-points): 1.8 min on 4 vCPUs (Intel Xeon).", "r²SCAN single point with independent-particle optics (9 atoms, 294 k-points, 1 k-point for the optics, 22 empty bands): 40 s on 4 vCPUs (Intel Xeon).", "Together these used 28 vCPU-minutes."]}}